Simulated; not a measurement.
{"formula": "Sc(BF4)3", "space_group": "P6_3/m", "property": "refractive index and optical absorption", "method": {"name": "r²SCAN by independent particles, moved to HSE06's gap, without excitons, local fields, phonons or spin–orbit coupling", "program": "dft", "known_error": "In our tests on 54 crystals with direct gaps over 1.2 eV, it missed the refractive index measured below the gap by 3% on average, while Abbe numbers were about a quarter too high, and absorption near the edge was often only half the measured."}, "notes": ["The onsets rest on HSE06's gap, which is too narrow in such halides, and leave out excitons, which lower a real edge and so take back part of that error. In our tests on five, that gap lay from 1.5 eV under the measured edge of absorption to 0.3 above it.", "Coordinates of k are in the reciprocal axes of the conventional cell.", "The remaining notes are on the crystal's structure and ground state.", "The gap of a halide in r²SCAN is typically 25 to 35% too narrow, by our tests."], "structure": {"cell": {"a": 8.868, "c": 5.21}, "sites": [["Sc", "2c", "1/3", "2/3", 0.25], ["B", "6h", 0.3902, 0.095, 0.25], ["F", "6h", 0.0274, 0.4731, 0.25], ["F", "6h", 0.2194, 0.0291, 0.25], ["F", "12i", 0.2083, 0.7382, 0.5301]], "relaxed_in": "r²SCAN", "starting_structure": "a calculated one from the Alexandria database"}, "values": {"refractive_index_at_long_wavelengths": 1.41, "electronic_permittivity": 1.98, "refractive_index_at_589_nm": 1.41, "refractive_index_at_589_nm_by_polarisation": {"across c": 1.41, "along c": 1.42}, "birefringence_at_long_wavelengths": 0.009, "birefringence_at_589_nm": 0.01, "abbe_number": 98, "onset_of_direct_absorption_at_1_per_μm_eV": 7.9, "onset_above_band_gap_eV": 0.04, "onset_of_direct_absorption_at_10_per_μm_eV": 7.97, "direct_absorption_at_589_nm_per_μm": 0, "efficiency_of_an_ideal_solar_cell_0.5_μm_thick_by_direct_absorption_percent": 0.0}, "ground_state": {"method": "r²SCAN", "program": "dft", "energy_above_hull_meV_per_atom": 3, "magnetic_order": "none"}, "notes_on_the_results": {"notes": ["Every transition is moved up by 1.87 eV, which makes the least direct gap 7.88 eV, as in HSE06. The band gap in HSE06 is 7.86 eV, and without phonons nothing is absorbed between the two.", "The transition across r²SCAN's least direct gap, at a point near k = (0.27, 0, 0), is weak: its Kane energy 2|p|²/m is 0.06 eV, as a mean over polarisations. Several states lie at each end, and the Kane energy is summed over those at one end. No transition at that point up to 3.0 eV higher has a mean Kane energy of 1 eV. But absorption is strong just above that gap, so the transition across the least direct gap doesn't describe the edge.", "The polarisations' onsets lie close together: their spread, from where one reaches 1 per μm to where all do, is 0.01 eV.", "Up to 15 eV, the mean ε₂, smoothed by 0.1 eV, has 7 peaks, of which the lowest in energy and the most prominent are 0.53 at 8.1 eV, 1.2 at 8.8 eV, 1.3 at 9.4 eV and 1.3 at 13.7 eV."]}, "run_times": {"this_property": ["HSE06 single point with band energies (32 atoms, 36 k-points, bands at 4 k-points): 39 s on 16 vCPUs (AMD EPYC).", "r²SCAN single point with independent-particle optics (32 atoms, 96 k-points, 202 bands, k·p interpolation between the k-points): 60 s on 4 vCPUs (AMD EPYC).", "r²SCAN single point with independent-particle optics (32 atoms, 96 k-points, 1 k-point for the optics, 69 empty bands): 30 s on 4 vCPUs (AMD EPYC).", "Together these used 16 vCPU-minutes."]}}